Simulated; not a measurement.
{"formula": "BaGe4O9", "space_group": "P321", "property": "doping limits", "method": {"name": "r²SCAN supercells of the charged native defects, at one k-point, corrected for their size, and set against HSE06's band edges, with the energies of some that come near setting a limit from a larger supercell of 168 atoms", "program": "VASP 6.6.1, with our DFT code for the band edges and the permittivity, and pydefect 0.10.1 for the correction", "known_error": "Where two crystals' limits differed by 0.75 eV or more, the one with the lower value had reached the higher measured carrier density in 26 of 26 p-type pairs, mostly against three oxides, and 36 of 47 n-type ones, and in wide gaps the limits can be too hopeful by 0.7 eV or more."}, "notes": ["A limit is the Fermi level at which the first of these native defects costs nothing, and says nothing of whether a dopant dissolves or is shallow.", "The remaining notes are on the crystal's structure and ground state.", "The gap in r²SCAN is typically 20 to 30% too narrow, by our tests."], "caution": "Some of these results are doubtful; see the notes after them.", "values": {"host_band_gap_eV": 5.2, "p_type_limit_above_valence_band_eV": null, "n_type_limit_below_conduction_band_eV": 0.3, "growth_for_these_limits": "the best for each doping"}, "structure": {"cell": {"a": 11.649, "c": 4.755}, "sites": [["Ba", "3e", 0.332, 0, 0], ["Ge", "1a", 0, 0, 0], ["Ge", "2d", "1/3", "2/3", 0.1011], ["Ge", "3f", 0.821, 0, 0.5], ["Ge", "6g", 0.1498, 0.6625, 0.5916], ["O", "3f", 0.5179, 0, 0.5], ["O", "6g", 0.0636, 0.1518, 0.2352], ["O", "6g", 0.1115, 0.7868, 0.6916], ["O", "6g", 0.182, 0.5885, 0.8752], ["O", "6g", 0.2502, 0.5137, 0.3256]], "relaxed_in": "r²SCAN", "starting_structure": "a calculated one from the Materials Project"}, "ground_state": {"method": "r²SCAN", "program": "our DFT code", "energy_above_hull_meV_per_atom": 0, "magnetic_order": "none"}, "notes_on_the_results": {"notes": ["The perfect crystal gains by a distortion that a defect or a carrier set off in another calculation, so it is probably unstable at 0 K, and these numbers are for the undistorted form.", "The limits are from vacancies of Ba, Ge and O; the vacancy of a whole Ge₃O₉ ion; interstitial Ba, Ge and O; the antisites O on Ba, O on Ge, Ba on O, Ge on O and Ge on Ba. Of the sites of Ge and O, only three each were calculated. Net charges are in brackets, with any spin. With its electrons paired, each is taken at its usual charges, or, if it has none, at growing charges of both signs, up to one that is too great for it, and beyond 4 only as far as its ions' full charges lead. Unpaired electrons are tried where one of those states has a level for them. A listed state needn't be the defect's stable one anywhere in the gap, and at a high charge may include carriers that the host traps beside it. No molecular ion was calculated as an interstitial. The supercell has 84 atoms, and its images lie 9.5 Å apart. There, at one mean-value k-point, away from Γ, VASP relaxed 181 defect structures with PBEsol, and then, with r²SCAN, each defect's best at each charge that it held. A relaxation stops, often at its first step in the second functional, once it is predicted to gain under 4 meV more in the first or 8 meV in the second, and that gain is counted. One that runs out of steps may have up to 50 meV left. The size correction (after Kumagai and Oba) uses a static permittivity of 9.8 to 12.0 by axis.", "Aligned by the mean electrostatic potential, HSE06's valence-band top lies 0.82 eV below r²SCAN's, and its conduction-band bottom 0.34 eV above r²SCAN's, whose gap is 4.04 eV with the supercell's settings. The chemical potentials are bounded by the crystal's competing phases, calculated in our DFT code with r²SCAN at 0 K, and by O₂ at 1000 K and 1 bar, with free energies from CODATA and the NIST-JANAF tables. Any lower form of its own formula is ignored.", "With r²SCAN, VASP also relaxed the defects that come within 0.2 eV of setting the n-type limit in a larger supercell, of 168 atoms whose images lie 12.6 Å apart, and corrected them likewise. That changed their energies by +0.07 eV for interstitial O (2−). The results include those changes, while the structures and the other defects' energies are the first cell's. The first cell alone gave an n-type limit of 0.34 eV. In our tests, doubling the cell once more moved such defects' pinning levels by 0.03 eV on average, either way, and by 0.16 at most.", "p-type limit: not settled, since the whole cell rearranged around one form of Ge on O (6+), which might pin first. The structures that did settle put it at 1.58 eV or more, counted from the valence-band top into the gap. With the Fermi level at that value, the O vacancy (2+) costs nothing. This is with chemical potentials, counted from the elements at 0 K, of −5.79 eV for Ba, −3.42 eV for Ge and −1.10 eV for O, in equilibrium with O₂ gas at 1000 K and 1 bar and solid BaGeO₃ from OQMD.", "In that growth, with the Fermi level at the valence-band top, the formation energies, in the order in which the donors would pin it, are −3.16 eV for the O vacancy (2+), −9.41 eV for the Ge₃O₉ vacancy (6+), −6.09 eV for Ba on O (4+), −5.62 eV for interstitial Ge (4+), −6.04 eV for interstitial Ge (5+, spin 1/2), −2.25 eV for interstitial Ba (2+), −6.60 eV for Ge on O (6+), −4.12 eV for Ge on O (4+), −5.12 eV for Ge on O (5+, spin 1/2), −2.97 eV for interstitial Ge (3+, spin 1/2), −1.93 eV for interstitial Ba (3+, spin 1/2), −0.99 eV for interstitial Ge (2+), −1.34 eV for Ba on O (3+, spin 1/2), −0.67 eV for Ge on O (3+, spin 1/2), 0.22 eV for the O vacancy (+, spin 1/2), 1.00 eV for O on Ge (4+, spin 1), 0.51 eV for Ba on O (2+), 1.09 eV for O on Ge (3+, spin 3/2), 2.08 eV for Ge on Ba (3+, spin 1/2), 1.49 eV for Ge on O (2+), 2.89 eV for Ge on Ba (2+), 3.30 eV for O on Ge (2+), 3.31 eV for Ge on Ba (+, spin 1/2) and 4.69 eV for O on Ge (+, spin 1/2). Where a defect costs more at a greater charge, by these energies it never takes that charge with the Fermi level in the gap. For O on Ba (2+) there is only a rough estimate from PBEsol, by which it would pin the Fermi level later. Around the O vacancy (2+), its 2 nearest Ge (at first 1.74 to 1.88 Å away) move about 0.2 Å outwards.", "n-type limit: 0.30 eV, counted from the conduction-band bottom into the gap. With the Fermi level there, interstitial O (2−) costs nothing. This is in the growth that favours n-type doping most, with chemical potentials, counted from the elements at 0 K, of −4.08 eV for Ba, 0.00 eV for Ge and −2.81 eV for O, in equilibrium with elemental Ge and solid BaGeO₃ from OQMD. The limit depends on how stable solid BaGeO₃ really is, for which only a predicted structure was used.", "In that growth, with the Fermi level at the conduction-band bottom, the formation energies, in the order in which the acceptors would pin it, are −0.61 eV for interstitial O (2−), 0.54 eV for the Ge vacancy (4−), 0.28 eV for the Ba vacancy (2−), 2.00 eV for O on Ge (6−), 1.33 eV for Ge on O (2−), 3.49 eV for O on Ge (5−, spin 1/2), 2.67 eV for the Ge vacancy (3−, spin 1/2), 4.30 eV for O on Ge (4−), 1.97 eV for interstitial O (−, spin 1/2), 2.11 eV for Ge on O (−, spin 1/2), 6.59 eV for O on Ge (3−, spin 1/2), 4.87 eV for O on Ba (2−), 7.40 eV for O on Ge (2−), 4.97 eV for the Ba vacancy (−, spin 1/2), 7.29 eV for O on Ba (−, spin 1/2) and 9.70 eV for O on Ge (−, spin 1/2). For O on Ba (4−), Ba on O (2−), Ba on O (4−) and Ge on O (4−) there is only a rough estimate from PBEsol, by which each would pin the Fermi level later. Interstitial O (2−) has 3 Ge at 1.93 to 1.97 Å, and one O atom has moved 0.9 Å away from it.", "HSE06 often falls short in a gap this wide. DD-RSH-CAM, a hybrid whose exact exchange follows the crystal's screening in r²SCAN, puts the band edges 7.3 eV apart, by our DFT code and without spin–orbit coupling. In oxides that is often 0.5 eV or more too wide. With its edges in place of HSE06's, the same defects would give an n-type limit of 0.93 eV. In our tests on four oxides and nitrides, published n-type limits lay within about 0.2 eV of DD-RSH-CAM's, and three p-type ones between the two hybrids'.", "O on Ba (4+) and O on Ge (5+) are left out, since each doesn't hold that charge here, and takes electrons from the valence band or from distant atoms. Whether a defect holds a charge was tested only in PBEsol or r²SCAN, so a state that is left out might be held with the Fermi level between r²SCAN's band edge and HSE06's. One of the runs for O on Ba (4−) gave no usable energy, so a cheaper form may have been missed. A hole or an electron in a wide orbital that is made of a band's own states is taken to move with that band's edge from r²SCAN to HSE06. The formation energies above include that change, which is 0.82 eV for interstitial Ba (3+, spin 1/2) and 0.82 eV for the Ba vacancy (−, spin 1/2)."]}, "run_times": {"this_property": ["Our DFT code, r²SCAN single point (42 atoms, 20 k-points): 28 s on 4 vCPUs (Intel Xeon 6975P-C).", "Our DFT code, HSE06 single point with band energies (42 atoms, 16 k-points, bands at 3 k-points): 3.6 min on 16 vCPUs (AMD EPYC).", "Our DFT code, r²SCAN single point with band energies (42 atoms, 45 k-points, bands at 4 k-points): 58 s on 4 vCPUs (Intel Xeon 6975P-C).", "Our DFT code, r²SCAN DFPT Γ-point phonons, permittivity and Born charges with their ground state (42 atoms, 20 k-points, further k-points of its own for the field's response): 2.7 min on 16 vCPUs (AMD EPYC).", "pydefect, finite-size charge corrections, 225 runs: 2 to 5 s each on 4 vCPUs, summing to 8.8 min.", "Our DFT code, r²SCAN DFPT permittivity and Born charges with their ground state (42 atoms, 20 k-points, further k-points of its own for the field's response): 69 s on 16 vCPUs (AMD EPYC).", "Our DFT code, RPA@r²SCAN dielectric matrix at one q-point with its ground state (42 atoms, 2 k-points, 2,331 empty bands, 100 eV screening cutoff): 1.9 min on 16 vCPUs (AMD EPYC).", "Our DFT code, DD-RSH-CAM single point (42 atoms, 16 k-points): 2.3 min on 16 vCPUs (AMD EPYC).", "Our DFT code, DD-RSH-CAM's screened stand-in single point with band energies (42 atoms, 16 k-points, bands at 3 k-points): 4.9 min on 16 vCPUs (AMD EPYC).", "Its runs, timed or not, include those on the perfect crystal, and any on an element, but not those behind its hull of competing phases."]}}